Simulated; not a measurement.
{"formula": "BaF2", "space_group": "Fm-3m", "property": "the elastic constants, and the bulk, shear and Young's moduli", "method": {"name": "small strains, starting from the crystal as relaxed in r²SCAN+D4", "program": "our DFT code", "run_in": "r²SCAN+D4", "as_run": ["Our DFT code strained the relaxed crystal, in r²SCAN+D4."], "in_general": "The cell is strained slightly along each independent direction, its atoms are relaxed, and the elastic constants are read from the stresses, in the ground state's own method and magnetic order. The moduli are Hill's means for a dense polycrystal at 0 K. They say how a perfect crystal gives at first, and nothing of when it yields or breaks. Our DFT code, VASP or ABINIT gives the forces and stresses, and our own scripts fit the constants to them. Outside our DFT code they also relax the atoms, and they correct VASP's stress for its cutoff."}, "notes": ["Our DFT code strained the relaxed crystal, in r²SCAN+D4."], "values": {"bulk_modulus_in_GPa": 62, "shear_modulus_in_GPa": 26, "Young's_modulus_in_GPa": 68}, "structure": {"cell": {"a": 6.183}, "sites": [["Ba", "4a", 0, 0, 0], ["F", "8c", 0.25, 0.25, 0.25]], "relaxed_in": "r²SCAN+D4", "starting_structure": "a measured one from the Crystallography Open Database"}, "notes_on_the_results": {"notes": ["Elastic constants in GPa (atoms relaxed under strains of about 1%): C₁₁ = 95.1, C₁₂ = 45.6, C₄₄ = 26.5.", "A polycrystal, by Hill's mean: bulk modulus 62.1 GPa, shear modulus 25.8 GPa, Young's modulus 67.9 GPa, Poisson's ratio 0.32.", "A scan of these strained cells with the program dftd4 found no sharp step in D4."]}, "run_times": {"this_calculation": ["Our DFT code, r²SCAN+D4 relaxation in a fixed cell for the elastic constants, 3 runs (3 atoms, 7×7×7 k-mesh): from 3 s (1 step) to 5 s (3 steps) on 4 vCPUs, summing to 13 s.", "dftd4, D4 dispersion coefficients under strain (3 atoms): 1 s on 4 vCPUs (Intel Xeon).", "Together these used 56 vCPU-seconds."]}}